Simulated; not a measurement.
{"formula": "Ba2TeSe5", "space_group": "Cm", "property": "surface energy and band edges", "of": {"face": "(2 0 -1)", "terminations": ["Se, with BaSe2 at 0.59 Å beneath it as cut", "2 Se, with Ba at 0.11 Å beneath it as cut"]}, "method": {"name": "r²SCAN+rVV10 on a slab", "program": "dft"}, "notes": ["The cut breaks 9.3 Ba–Se (3.44 to 3.45 Å) and 2.3 Ba–Te (3.84 Å) bonds per nm², besides 4.6 Se–Se (3.07 Å) contacts, for the two new faces together.", "The slab's two sides differ, so its energy and stress are their means, and any pair of numbers is in the order of the terminations.", "The slab is bare and stoichiometric. A learned potential (PET-OMat) chose its cut.", "The values leave out spin–orbit coupling.", "The remaining notes are on the crystal's structure and ground state.", "Without spin–orbit coupling, a narrow gap in r²SCAN+rVV10 of a compound of Sb, Te, Hg or Tl can be too wide as well as too narrow."], "caution": "Some of these results are doubtful; see the notes after them.", "structure": {"cell": {"a": 11.495, "b": 7.514, "c": 7.654, "beta": 131.79}, "sites": [["Ba", "2a", 0, 0, 0], ["Ba", "2a", 0.5001, 0, 0.4848], ["Te", "2a", 0.1786, 0, 0.7179], ["Se", "2a", 0.6748, 0, 0.2388], ["Se", "4b", 0.2477, 0.257, 0.9993], ["Se", "4b", 0.2557, 0.2514, 0.5007]], "relaxed_in": "r²SCAN+rVV10", "starting_structure": "a calculated one from the Alexandria database", "slab": {"atoms": 32, "thickness_A": 22.8, "surface_cell": {"a": 6.86, "b": 6.86, "gamma": 113.6}}}, "values": {"mean_surface_energy_J_per_m2": null, "ionisation_energy_eV": null, "electron_affinity_eV": null}, "ground_state": {"method": "r²SCAN+rVV10", "program": "dft", "energy_above_hull_meV_per_atom": 30, "magnetic_order": "none"}, "notes_on_the_results": {"notes": ["As cut, the slab has an electric field inside, from a polar cut or from charge that passes between its sides, and it wasn't relaxed. Another termination of this face needn't have one. Such a field tilts a slab's levels, and makes its energy depend on its thickness. So its figures are unreliable, and none is given as a value."], "on_the_method": {"known_error": "None applies, since it gives no value."}}, "run_times": {"this_property": ["The learned potential PET-OMat, first guess at the structure, which DFT may not use (8 atoms): 9 s on 4 vCPUs (Intel Xeon).", "The learned potential PET-OMat, screening and relaxations of candidate slabs, 4 runs (at most 128 atoms): from 54 s (1 face) to 3.4 min (12 faces) on 16 vCPUs (AMD EPYC), summing to 6.4 min.", "r²SCAN+rVV10 single point, 26 runs: from 13 s (24 atoms, 9 k-points, cell with vacuum) to 3.1 min (32 atoms, 64 k-points, cell with vacuum) on 16 vCPUs, summing to 27 min.", "r²SCAN+rVV10 single point, 6 runs: from 17 s (8 atoms, 150 k-points) to 27 s (8 atoms, 175 k-points) on 4 vCPUs (AMD EPYC), summing to 2.2 min.", "r²SCAN+rVV10 relaxation in a fixed cell, 12 runs (cell with vacuum): from 34 s (24 atoms, 16 k-points, 6 steps) to 3.5 min (32 atoms, 36 k-points, 5 steps) on 16 vCPUs, summing to 16 min.", "r²SCAN+rVV10 single point with band energies, 4 runs (32 atoms, cell with vacuum): from 50 s (25 k-points, bands at 13 k-points) to 1.9 min (64 k-points, bands at 20 k-points) on 16 vCPUs, summing to 5.0 min.", "r²SCAN+rVV10 single point with band energies, 2 runs (8 atoms, bands at 1 k-point): 8 s (4×4×4 k-mesh) and 13 s (100 k-points) on 4 vCPUs (AMD EPYC).", "HSE06 single point with band energies (8 atoms, 4×4×4 k-mesh, bands at 1 k-point): 40 s on 16 vCPUs (AMD EPYC).", "HSE06 single point, 4 runs (24 atoms, 9 k-points, cell with vacuum): 86 s to 1.8 min each on 16 vCPUs, summing to 6.6 min.", "Together these used 17 vCPU-hours.", "These runs were for 8 cuts of its faces together."]}}